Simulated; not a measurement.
{"formula": "Pd15AlSn4", "space_group": "P4/mmm", "property": "Bader charges", "method": {"name": "r²SCAN, with Bader's analysis of the density", "program": "our DFT code", "known_error": "In our tests on over 100 crystals, our DFT code's and VASP's mean charges of an element differed by 0.01 e in the median, and by about 0.3 e at most, in perchlorates, where our DFT code's match a calculation with all the electrons."}, "notes": ["Sites are numbered by element in the order of the structure's list, and are given only where an element's atoms differ by 0.05 e or more.", "A Bader charge is not an oxidation state: in a salt it's usually smaller, and in an alloy it also counts how the atoms share the space.", "Our own script averages the atoms' charges, and gives any maximum of the density on a bond between two like atoms of a non-metal or metalloid to those atoms.", "Electrons between the atoms, as in an electride, count as an atom's unless the density has a maximum there.", "The values leave out spin–orbit coupling."], "values": {"mean_charges_e": {"Pd": -0.35, "Al": 1.71, "Sn": 0.87}, "charges_of_unlike_sites_e": {"Pd1": -0.43, "Pd2": -0.29, "Pd3": -0.3, "Pd4": -0.3, "Pd5": -0.47, "Pd6": -0.29}, "mean_basin_volumes_Å3": {"Pd": 16.3, "Al": 7.5, "Sn": 15.5}}, "structure": {"cell": {"a": 3.984, "c": 19.809}, "sites": [["Pd", "1a", 0, 0, 0], ["Pd", "2e", 0, 0.5, 0.5], ["Pd", "2g", 0, 0, 0.196], ["Pd", "2g", 0, 0, 0.3986], ["Pd", "4i", 0, 0.5, 0.0937], ["Pd", "4i", 0, 0.5, 0.2971], ["Al", "1c", 0.5, 0.5, 0], ["Sn", "2h", 0.5, 0.5, 0.1947], ["Sn", "2h", 0.5, 0.5, 0.3982]], "relaxed_in": "r²SCAN", "starting_structure": "a calculated one from the Alexandria database"}, "ground_state": {"method": "r²SCAN", "program": "our DFT code", "energy_above_hull_meV_per_atom": 15, "magnetic_order": "none"}, "run_times": {"this_property": ["Our DFT code, r²SCAN single point with Bader charges (20 atoms, 676 k-points): 84 s on 16 vCPUs (Intel Xeon)."]}}